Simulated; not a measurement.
{"formula": "Ag3PS4", "space_group": "P-43n", "property": "barrier to an ion's migration", "of": {"ion": "Ag", "charge": 1, "mechanism": "interstitial", "path": "the easiest"}, "method": {"name": "r²SCAN in a supercell, on paths from nudged elastic bands in the learned potential PET-MAD", "program": "The DFT code, with UPET 0.3.1 and ASE 3.30 for the paths", "known_error": "For insulators' own interstitials we have compared only four barriers with measurements, and plain r²SCAN was 0.2 to 0.4 eV too low for F in three fluorites, and 0.06 for Ag in AgBr."}, "notes": ["The barrier is the least energy, above the lowest form of one isolated interstitial, at which the hops that were found join into an endless path. The energy to make the interstitial, its binding to other defects, and zero-point motion are left out.", "The supercell has 64 atoms and repeats every 12.0 Å, with the crystal's lattice held. The interstitial is made by adding Ag⁺, against a uniform background charge, so no polaron goes with it.", "The potential's own figures, the hops' lengths and the size corrections come from structures that the learned potential PET-MAD relaxed and DFT didn't. The potential was trained on r²SCAN, and has no notion of charge.", "Each energy has its own size correction, for the strain between the defect and its periodic copies, which the potential finds in a cell of 256 atoms.", "The search follows a limited number of forms and hops, and can miss a lower path.", "Fixed settings of the search for hops, unless a run says otherwise: BFGS relaxes the defect's forms to 0.015 eV/Å or for 150 steps, whichever comes first. Each hop is first relaxed halfway along, in up to 5 of the roomiest ways past the atoms in between. Only hops that may bear on a barrier, and a few more, get a band, by one of those ways. Another way gets one only if its middle lies below that band's top, so a lower way can be missed. A band starts with 5 to 9 images between its ends, and has springs of 1 eV/Å² and the improved tangent. FIRE moves it to 0.3 eV/Å or for 25 steps, and then, with its top image climbing and looser limits for the others, to 0.04 eV/Å or for 80 steps. A band that passes a resting place is split there. A top image that hasn't settled is then moved on its own, by BFGS. A hop is given up if its ends relax to other places, if over 0.12 eV/Å is left on its top image, or if an atom jumps over 2.2 Å between images. In a larger cell BFGS relaxes each form and saddle to 0.01 eV/Å or for 110 steps, with a saddle kept from moving along its unstable mode, or along its band if none is found. It counts as lost there if its fastest atom's distance to one of its 4 nearest neighbours changes by over 0.3 Å. Any band still running 120 minutes into the search is stopped, and so is any relaxation at 180 minutes.", "Fixed settings of the denser bands in PET-MAD: up to 12 hops that still have no saddle, and may decide the easiest path or the barrier that was asked for, get such bands from two starts, and keep the lower. Those have 7 to 35 images between their ends, whatever number the run has set, and springs of 5 eV/Å². FIRE moves them whole for up to 250 steps, and only then do their top images climb, by BFGS. They are given up 220 minutes into the search, and in this potential the search's other two limits on time are 180 minutes longer than usual.", "Fixed settings of DFT's correction of a hop: it takes up to 10 quasi-Newton steps, which start from the potential's force constants and move no atom over 0.2 Å. They end once the next is predicted to change the energy by under 0.02 eV, or 0.06 after the last that is allowed, and that change is added. A saddle whose first forces reach 0.15 eV/Å (rms) is also tested by a step off it, if any step is left.", "The remaining notes are on the crystal's structure and ground state.", "r²SCAN puts Cu's and Ag's filled d levels too high, so such a compound's gap is typically 0.6 to 1.1 eV too narrow, and can close."], "caution": "Some of these results are doubtful; see the notes after them.", "structure": {"cell": {"a": 6.926}, "sites": [["Ag", "6c", 0.25, 0.5, 0], ["P", "2a", 0, 0, 0], ["S", "8e", 0.1718, 0.1718, 0.1718]], "relaxed_in": "r²SCAN", "starting_structure": "a calculated one from the Open Quantum Materials Database"}, "values": {"barrier_eV": 0.13, "path_crosses_the_crystal": "in all three directions", "hops_calculated_in_DFT": [{"between": "form A and form A", "atoms_move_by_Å": [2.45, 2.44], "saddle_above_the_lowest_form_eV": 0.13}], "energy_above_the_lowest_form_eV": {"form A": 0.0, "form B": 0.18}, "neighbours_of_the_ion_that_moves_farthest": {"at_the_limiting_saddle": "4 S at 2.51 to 2.89 Å and 2 P at 3.42 to 3.80 Å", "nearest_other_atom_there": "Ag at 2.89 Å", "nearest_S_there_had_they_not_moved": "2.48 to 2.86 Å", "nearest_S_when_it_is_on_its_lattice_site": "4 at 2.62 Å"}, "size_correction_in_the_barrier_eV": -0.01, "by_the_learned_potential_alone": {"barrier_eV": 0.09, "energies_along_the_limiting_hop_without_size_correction_eV": [0.0, 0.07, 0.1, 0.08, 0.05, 0.03, 0.02], "limiting_hop_bows_by_Å": 0.2}}, "ground_state": {"method": "r²SCAN", "program": "dft", "energy_above_hull_meV_per_atom": 27, "magnetic_order": "none"}, "notes_on_the_results": {"notes": ["In PET-MAD the perfect supercell is slightly unstable: relaxed from small random shifts, its atoms end up to 0.19 Å from their sites, and its energy falls by 0.8 meV per atom, or 0.05 eV in all. The hops are those of the distorted supercell, with one of each kind standing for the rest.", "As the potential relaxes it, without DFT, the interstitial can rest in several forms. Form A is at (0.00, 0.50, 0.25), with 4 S at 2.65 Å, 4 P at 3.93 Å and 4 Ag at 2.97 Å. Form B, which is 0.11 eV higher, is a pair of Ag atoms 2.89 Å apart, in place of one on a site of Ag.", "On the potential's interstitial and saddle, r²SCAN found forces of 0.08 eV/Å (rms). Relaxing them in r²SCAN moved atoms by up to 0.11 Å. That took 1 step for the interstitial and 1 step for the saddle.", "Of 34 candidate hops, the potential has a finished band for 11. The search dropped 5 of the 34 beforehand, for lying over about 5 eV halfway or for sliding to another resting place. With no correction for the cell's size, it has the limiting hop's top at 0.10 eV. The lowest hops that this calculation left to the potential are one from form A to form B, in which 3 atoms move, but not in step, by 2.56, 2.44 and 1.91 Å, with its top at 0.10 eV; one from form A to form B, of 1.91 Å, at 0.11 eV; one from form A to form B, in which 3 atoms move together, by 2.48, 2.45 and 1.91 Å, at 0.15 eV. Those with no finished band include one from form B to form B, in which 4 atoms move, by 2.50, 2.48, 1.91 and 1.91 Å, whose roughly relaxed middle lies at 0.12 eV.", "In the supercell the potential has 0.10 eV for the saddle that limits its own easiest path, and on the same structures, with no atom moved, a second potential, PET-OMat, has 0.14 eV.", "The remaining notes are on the crystal's structure and ground state.", "The crystal lies 27 meV per atom above another structure of this formula, a measured one (COD 1510028) in space group Pmn2_1."]}, "run_times": {"this_property": ["The learned potential PET-MAD, relaxations and nudged elastic bands for an interstitial's hops, then single points of the smaller cell in PET-OMat (65 atoms, at least 11 paths, minima and saddles relaxed again with 257 atoms): 58 min on 16 vCPUs (AMD EPYC).", "The learned potential PET-MAD, finite-difference Hessian to precondition DFT's steps, 3 runs (65 atoms): 35 to 61 s each on 4 vCPUs, summing to 2.6 min.", "r²SCAN single point, 6 runs (65 atoms, 1 k-point, charged cell): 22 to 26 s each on 4 vCPUs (AMD EPYC), summing to 2.5 min.", "Together these used 16 vCPU-hours."]}}